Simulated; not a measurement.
{"material": "amorphous Si₆₄Ca₂₃Zr₁₃ oxynitride with 44% N", "nominal_atomic_percent": {"Ca": 9.38, "N": 26.05, "O": 33.15, "Si": 26.11, "Zr": 5.3}, "how_its_cells_were_made": "The learned potential PET-MAD-S 1.6 cooled 6 melts of about 100 atoms (starting temperature 3600 to 4200 K) at 80 to 92 K/ps, with its pressure corrected to DFT's, to 45% of their starting temperature, and then to 300 K in a few ps. VASP, in r²SCAN+rVV10 without spin, then relaxed each glass's atoms and volume at 0 K. Springs kept the hot anions from pairing. So fast a quench leaves more disorder than a real glass has, and the composition may really crystallise or unmix.", "cell": "Number 5 of 6. One cell's values scatter about the glass's.", "atoms_in_the_cell": {"Ca": 9, "N": 26, "O": 34, "Si": 27, "Zr": 5}, "structure": {"method": "A learned potential's quench, last relaxed in r²SCAN+rVV10 by our DFT code.", "cubic_cell_side_angstrom": 10.869, "positions_angstrom": {"Ca": [[1.57, 3.76, 9.68], [6.1, 10.2, 6.18], [5.29, 9.08, 0.13], [1.86, 7.82, 0.57], [8.66, 9.09, 1.65], [1.84, 0.34, 5.43], [0.16, 10.7, 10.12], [5.09, 2.79, 4.63], [4.8, 6.58, 5.48]], "N": [[6.97, 3.71, 2.19], [4.65, 5.26, 1.84], [2.07, 6.03, 2.47], [9.48, 4.45, 6.1], [10.6, 2.56, 2.28], [1.92, 3.64, 1.43], [6.53, 7.73, 9.29], [6.46, 7.38, 1.28], [6.69, 4.97, 10.57], [6.29, 0.63, 4.17], [8.96, 1.84, 4.46], [7.81, 2.19, 10.48], [3.45, 2.12, 9.18], [4.85, 3.08, 0.33], [6.97, 0.42, 8.31], [8.53, 9.76, 4.27], [3.77, 10.22, 4.51], [9.07, 5.13, 3.38], [5.03, 1.7, 6.73], [2.27, 7.69, 4.84], [8.37, 10.18, 10.36], [0.53, 5.42, 4.44], [4.42, 7.67, 3.36], [10.37, 5.67, 8.98], [1.94, 0.77, 1.37], [8.64, 7.1, 10.56]], "O": [[2.26, 9.78, 9.8], [0.1, 6.37, 0.75], [4.73, 10.36, 1.94], [6.08, 3.14, 8.72], [2.66, 5.49, 10.8], [0.37, 3.59, 7.72], [1.92, 6.8, 9.01], [7.69, 2.41, 6.75], [2.14, 9.17, 2.6], [0.36, 0.22, 3.52], [8.65, 9.04, 6.97], [3.94, 4.7, 9.0], [5.92, 8.06, 6.62], [4.22, 1.68, 2.9], [9.3, 7.22, 5.14], [0.69, 2.33, 4.84], [2.12, 8.87, 7.22], [0.35, 2.1, 10.57], [4.2, 6.78, 7.96], [9.5, 4.43, 0.54], [2.64, 2.59, 6.48], [4.51, 9.38, 8.37], [8.28, 0.66, 2.21], [7.14, 3.93, 4.83], [2.74, 0.29, 7.51], [5.75, 0.44, 10.7], [6.38, 6.01, 3.67], [0.07, 9.19, 5.64], [0.04, 9.62, 1.25], [10.62, 8.39, 8.99], [0.57, 6.84, 6.85], [3.98, 7.46, 10.43], [2.97, 5.03, 5.05], [8.51, 4.02, 8.61]], "Si": [[3.46, 6.28, 9.45], [1.05, 2.21, 1.18], [6.98, 6.72, 10.66], [5.43, 6.74, 2.44], [9.76, 5.7, 4.83], [7.43, 4.79, 3.41], [7.25, 0.56, 9.96], [0.44, 7.02, 8.49], [9.76, 5.88, 10.63], [2.98, 5.01, 1.45], [4.55, 3.31, 9.56], [4.82, 0.18, 3.43], [9.85, 4.47, 7.85], [6.44, 1.81, 7.6], [2.08, 6.12, 4.13], [7.93, 0.41, 3.84], [5.33, 7.93, 8.11], [3.27, 8.76, 3.79], [5.8, 4.25, 1.06], [9.26, 8.86, 5.47], [7.4, 3.64, 9.71], [10.52, 1.72, 3.74], [2.91, 9.74, 8.35], [1.12, 10.4, 2.18], [1.24, 8.14, 6.1], [8.41, 3.11, 5.52], [3.56, 1.72, 7.55]], "Zr": [[8.57, 2.55, 1.45], [4.09, 1.19, 0.86], [8.46, 8.69, 9.0], [0.16, 4.89, 2.22], [1.26, 3.91, 5.88]]}}, "density": {"method": "The volume that VASP's r²SCAN+rVV10 gave after the learned potential's quench.", "known_error": "It was 4% from the measured density (root mean square) in 45 oxide glasses and dense films.", "g_per_cm3": 3.21}, "thermal_conductivity": {"method": "Calculated by the harmonic theory of Allen and Feldman, in r²SCAN+rVV10 without spin, by our plane-wave PAW DFT code. That relaxed the cell's atoms again at its volume, to 0.003 eV/Å, and found its force constants by perturbation theory, at 500 eV and Γ. They were interpolated to 4×4×4 wavevectors, with the long-ranged forces of the Born charges. A mode's diffusivity sums its couplings to the others by the heat flux, and we gave that sum's delta function a Gaussian's standard deviation of 1.4 meV, which is four spacings of the lower half of the modes. The modes have Bose–Einstein statistics, and the structure is frozen at every temperature. Anharmonicity, the long free paths of sound waves, any electrons' heat and a film's interfaces are left out.", "known_error": "It usually reads low, and it failed its check on films. For about 55 bulk oxide glasses at room temperature, it gave a median 0.8 of the measured value, and 0.65 to 1.1 for eight in ten. About a quarter of those were measured as diffusivities, which we multiplied by our own heat capacities. For 19 oxide and nitride films the median was 0.8 too, but that range was 0.5 to 1.6, and it predicted the changes between one laboratory's films no better than assuming none. In–Zn and In–Ga–Zn oxides read 0.45 to 0.75, and no oxide of Hf or Zr could be checked. Other temperatures are nearly unchecked, and the cold values can be much lower still, as Si₃N₄'s was at 100 K.", "cautions": ["Some of these results are doubtful; see the notes after them."], "at_300_k_w_per_m_k": 0.987, "along_x_y_and_z_at_300_k_w_per_m_k": [1.05, 0.949, 0.959], "by_temperature_w_per_m_k": {"100 K": 0.459, "150 K": 0.661, "200 K": 0.805, "250 K": 0.91, "300 K": 0.987, "400 K": 1.09, "500 K": 1.15, "600 K": 1.19}, "notes_on_the_results": {"cautions": ["In this cell, some interpolated modes away from Γ are imaginary, and are left out.", "In this cell, halving or doubling the Gaussian changes the value at 100 K by 10%."]}}, "dielectric_response": {"method": "Perturbation theory in r²SCAN+rVV10 by our DFT code, on a shifted 2×2×2 mesh, with the ions' part from the harmonic modes at Γ. One soft mode can dominate that part in a cell.", "known_error": "These weren't themselves checked against measurements. In 356 oxide cells both constants were a median 2% above those of a method in VASP, whose static constant erred by about 25% against measured oxides. That one was 1.6 to 1.8 times too high for five of nine films with much La or Zr, and only 0.4 to 0.6 of the four highest measured constants, those of Nb₂O₅, SrTa₂O₆, LaLuO₃ and a bismuth borate.", "electronic_dielectric_constant": 3.52, "static_dielectric_constant": 15.2, "mean_born_charges_e": {"Ca": 2.43, "N": -2.4, "O": -2.05, "Si": 3.28, "Zr": 4.35}}, "run_times": ["r²SCAN+rVV10 relaxation, perturbation theory with a field and Allen–Feldman sums in our DFT code (101 atoms): 477 s on 16 vCPUs (AMD EPYC)."]}